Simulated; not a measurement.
{"film": "amorphous TeO₂", "guest": "Ru", "charge": "0", "method": "Plane-wave PAW DFT in our DFT code, at Γ, in fixed periodic cells with one added atom of the guest. Many starts were proposed by a learned potential, and r²SCAN found every structure here, with a cutoff of 330 eV, coarse grids and a held total spin. Energies are single points at those structures, with a free spin and the program's search for lower electronic states, in r²SCAN, r²SCAN+rVV10 and PBEsol at 570 eV, and in HSE06 and DD-PBE0 at 510 eV. (The cutoffs are smooth, and the program's warnings quote their upper ends, 10% higher.) Another method may prefer another site, spin or path than r²SCAN's. DD-PBE0 is PBE0 with 1/ε∞ of exact exchange, here 0.22. A full shell with a wide gap was tested for a magnetic state only in r²SCAN. There is no spin–orbit coupling, and no thermal or zero-point term. A cell's highest filled and lowest empty Kohn–Sham levels are given where they lie at the guest, shifted for its images, which can put them outside the gap.", "cells": "The film is modelled by 6 periodic cells, with no surface, which were chosen from 8 for a low energy and a wide gap. First the learned potential PET-MAD-S 1.6 quenched them from the melt at a median rate of about 50 K/ps, with springs to keep hot anions from pairing. r²SCAN, in an earlier build of our DFT code, then aged each by keeping whichever of over 100 local disturbances lowered it, and r²SCAN+rVV10 relaxed it to zero stress. This record uses 2 of them.", "check_against_measurements": "This film and charge haven't been checked. In the method's main check, which it missed, singly charged ions' barriers in SiO₂ and As₂Se₃ were about a quarter too low. Six looser comparisons were from 56% too low to 31% too high, and four disputed or doubtful measurements were missed by factors of 2 to 9.", "known_errors": "Cells' barriers scatter by a median 21% of their mean. A missed chain leaves a barrier too high, and a missed site too low. Searched twice as hard from another seed, 11 barriers under 2.8 eV moved by a mean of 7% (37% at worst). Higher ones are usually too high: 11 moved by a mean of 12% (39% at worst), mostly downwards. The RPA, at r²SCAN's structures, differed from 113 full shells' barriers by a mean of 4%, and VASP's r²SCAN from 14 barriers by 1%. In cells four times as large, 9 barriers at charge +1 moved by a mean of 1.4%, and 3 other saddles weren't found again. Real films have rarer and deeper traps, and other defects, than a few small cells do.", "film_alone": {"atoms_in_a_cell": {"O": 68, "Te": 34}, "density_g_per_cm3": 5.61, "r²SCAN_permittivity_at_Γ_as_a_median_of_three_cells": {"static": 24.56, "optical": 4.49}, "gap_at_Γ_eV": {"r²SCAN": 3.12, "r²SCAN+rVV10": 3.09, "PBEsol": 2.74, "HSE06": 3.91, "DD-PBE0": 4.42}}, "definitions": "A cell's barrier is the highest top on the lowest chain of hops found that takes the guest from its lowest site to a site at least 10 Å away, and counts from the lowest site. The search, in r²SCAN, pulled the guest from the low sites in many directions, ran elastic bands between some of them, converged the saddles that mattered, and relaxed to both sides of each. The other methods were run only at the first site and r²SCAN's one or two highest tops, so they can miss their own highest. It's that atom's own barrier, with no field and no other defect. The charge is the whole cell's, and the barrier has no correction for its images. The film's strain energy is that of its atoms as they stand, with the guest taken away, over the untouched film. Its lasting change compares the last site with the first, each emptied and relaxed. Two of the film's atoms count as bonded up to 0.33 Å over their covalent radii's sum, unless both are Si, Ge, B or P and they share two or more N, O or C neighbours. A bond is listed as broken or made only if their distance also changes by over 0.5 Å, and a metal's contacts with metals, Si or Ge aren't listed.", "this_charge's_mean_energy_over_the_stablest_at_mid-gap_eV": {"HSE06": 0.55}, "mean_barrier_eV": {"r²SCAN": 2.91, "r²SCAN+rVV10": 2.9, "PBEsol": 2.74, "HSE06": 3.15, "DD-PBE0": 3.08}, "methods_spread_percent_of_r²SCAN's": 14, "methods_agree_on_the_cells'_order": true, "rates": {"about": "log₁₀ of the rate a second of such a move, from each method's mean barrier, with an assumed prefactor of 10¹³ a second, no field, and the film and the charge unchanged. An error of 0.2 eV is 1.5 powers of ten at 400 °C.", "100 °C": {"r²SCAN": -26.3, "r²SCAN+rVV10": -26.2, "PBEsol": -24.0, "HSE06": -29.5, "DD-PBE0": -28.6, "r²SCAN's_slowest_and_fastest_cells": [-27.3, -25.4]}, "400 °C": {"r²SCAN": -8.8, "r²SCAN+rVV10": -8.7, "PBEsol": -7.5, "HSE06": -10.6, "DD-PBE0": -10.1, "r²SCAN's_slowest_and_fastest_cells": [-9.3, -8.3]}}, "by_cell": {"cell 1": {"search": "7 paths that a learned potential proposed, 615 pulls (256 of them drawing together atoms of the film that had lost a bond) and 20 bands met 416 sites and 49 converged saddles, in 32,242 force calls, of which the last 7,707 gained little or nothing.", "barrier_eV": {"r²SCAN": 2.84, "r²SCAN+rVV10": 2.84, "PBEsol": 2.64, "HSE06": 3.13, "DD-PBE0": 3.02}, "r²SCAN": {"lowest_site": {"film's_bonds_changed": {"broken": {"Te–O": 4}, "made": {"Te–O": 5}}, "neighbours_Å": "O 2.03, O 2.04, O 2.07, O 2.18, O 2.20, Te 2.41", "guest's_Bader_charge_e": 1.05, "cell's_moment_μB": 0, "highest_filled_level": {"over_the_film's_valence_edge_eV": 1.65, "share_on_the_guest": 0.69}, "film's_strain_energy_eV": 5.46}, "highest_top": {"distance_from_the_lowest_site_Å": 5.4, "film's_bonds_changed_since_then": {"broken": {"Te–O": 4}, "made": {"Te–O": 4}}, "guest's_Bader_charge_e": 0.43, "cell's_moment_μB": 0.0, "guest's_Hirshfeld_moment_μB": 0.13, "highest_filled_level": {"over_the_film's_valence_edge_eV": 1.85, "share_on_the_guest": 0.64}, "lowest_empty_level": {"over_the_film's_valence_edge_eV": 2.78, "share_on_the_guest": 0.37}, "film's_strain_energy_eV": 0.78}, "hops": [{"top_is": "the highest point of a pull or a band, as no saddle converged", "neighbours_at_the_top_Å": "O 2.03, O 2.11, O 2.18, O 2.23, O 2.32, Te 2.39", "neighbours_there_Å": "O 2.04, O 2.05, O 2.08, O 2.09, O 2.15, Te 2.56, Te 2.57", "guest_moves_Å": 0.4, "film's_largest_move_Å": 1.5, "lesser_sites_passed": 1}, {"neighbours_there_Å": "O 2.02, O 2.06, O 2.11, O 2.11, O 2.26, Te 2.47, Te 2.86", "guest_moves_Å": 2.7, "film's_largest_move_Å": 2.3, "lesser_sites_passed": 2}, {"top_is": "the highest point of a pull or a band, as no saddle converged", "neighbours_there_Å": "O 1.98, O 2.01, O 2.25, O 2.29, O 2.35, Te 2.47", "guest_moves_Å": 0.4, "film's_largest_move_Å": 2.2, "lesser_sites_passed": 2}, {"neighbours_at_the_top_Å": "O 1.97, O 2.01, O 2.52, Te 2.52, Te 2.57", "neighbours_there_Å": "O 2.02, O 2.06, O 2.25, Te 2.47, Te 2.47, Te 3.38", "guest_moves_Å": 1.6, "film's_largest_move_Å": 1.9, "lesser_sites_passed": 4}, {"guest_moves_Å": 2.7, "film's_largest_move_Å": 0.8, "lesser_sites_passed": 3}, {"neighbours_at_the_top_Å": "O 2.00, O 2.05, O 2.13, O 2.13, Te 2.53, Te 2.83", "neighbours_there_Å": "O 2.06, O 2.06, O 2.10, O 2.12, Te 2.47", "guest_moves_Å": 3.4, "film's_largest_move_Å": 1.0, "lesser_sites_passed": 6}], "film's_bonds_changed_at_the_end": {"broken": {"Te–O": 9}, "made": {"Te–O": 5}}, "lasting_change_in_the_film_eV": 0.0}}, "cell 2": {"search": "3 paths that a learned potential proposed, 535 pulls (226 of them drawing together atoms of the film that had lost a bond) and 15 bands met 412 sites and 28 converged saddles, in 32,704 force calls, of which the last 4,360 gained little or nothing.", "barrier_eV": {"r²SCAN": 2.98, "r²SCAN+rVV10": 2.96, "PBEsol": 2.85, "HSE06": 3.17, "DD-PBE0": 3.15}, "r²SCAN": {"lowest_site": {"film's_bonds_changed": {"made": {"Te–O": 1}}, "neighbours_Å": "O 2.04, O 2.04, O 2.12, O 2.15, O 2.24, Te 2.40", "guest's_Bader_charge_e": 1.0, "cell's_moment_μB": 0, "highest_filled_level": {"over_the_film's_valence_edge_eV": 1.71, "share_on_the_guest": 0.7}, "film's_strain_energy_eV": 4.98, "atoms_within_3.6_Å_of_the_guest_xyz": "O -1.10 1.63 0.55; O -1.84 -0.89 -0.07; O 1.88 0.72 0.67; O 1.25 -1.74 0.12; O 0.14 -0.76 2.10; Te -0.31 0.64 -2.29; Te 2.06 -0.67 1.92; O -2.29 0.60 -2.32; Te -1.22 0.51 3.18; O -0.27 -2.93 -1.84; O -0.50 2.64 -2.27"}, "highest_top": {"distance_from_the_lowest_site_Å": 6.1, "film's_bonds_changed_since_then": {"broken": {"Te–O": 14}, "made": {"Te–O": 13}}, "guest's_Bader_charge_e": 0.45, "cell's_moment_μB": 0.0, "guest's_Hirshfeld_moment_μB": 0.04, "highest_filled_level": {"over_the_film's_valence_edge_eV": 1.27, "share_on_the_guest": 0.63}, "lowest_empty_level": {"over_the_film's_valence_edge_eV": 2.16, "share_on_the_guest": 0.42}, "film's_strain_energy_eV": 2.05}, "hops": [{"top_is": "the highest point of a pull or a band, as no saddle converged", "neighbours_at_the_top_Å": "O 2.08, O 2.14, O 2.14, O 2.20, O 2.44, Te 2.45, Te 2.75", "neighbours_there_Å": "O 2.04, O 2.06, O 2.10, O 2.29, Te 2.40, Te 2.49", "guest_moves_Å": 3.4, "film's_largest_move_Å": 2.8, "lesser_sites_passed": 7}, {"neighbours_there_Å": "O 1.99, O 2.06, O 2.15, Te 2.44, Te 2.47, O 2.63", "guest_moves_Å": 2.7, "film's_largest_move_Å": 3.3, "lesser_sites_passed": 7}, {"neighbours_there_Å": "O 2.06, O 2.13, O 2.29, O 2.30, Te 2.53, Te 2.56", "guest_moves_Å": 1.8, "film's_largest_move_Å": 2.0, "lesser_sites_passed": 4}, {"top_is": "the highest point of a pull or a band, as no saddle converged", "neighbours_at_the_top_Å": "O 2.08, O 2.15, O 2.22, O 2.32, Te 2.59, Te 2.65, Te 3.08", "neighbours_there_Å": "O 2.02, O 2.10, O 2.19, O 2.21, O 2.33, Te 2.41", "guest_moves_Å": 1.3, "film's_largest_move_Å": 1.1, "lesser_sites_passed": 1}, {"top_is": "the highest point of a pull or a band, as no saddle converged", "neighbours_at_the_top_Å": "O 1.95, O 2.05, Te 2.52, Te 2.63", "neighbours_there_Å": "O 2.05, O 2.10, O 2.13, Te 2.46, Te 2.68", "guest_moves_Å": 2.0, "film's_largest_move_Å": 1.7}, {"neighbours_at_the_top_Å": "O 2.06, O 2.08, O 2.10, Te 2.52, Te 2.77", "neighbours_there_Å": "O 1.95, O 2.06, O 2.16, O 2.18, Te 2.43, Te 2.50", "guest_moves_Å": 1.6, "film's_largest_move_Å": 1.4, "lesser_sites_passed": 4}], "film's_bonds_changed_at_the_end": {"broken": {"Te–O": 17}, "made": {"Te–O": 18}}, "lasting_change_in_the_film_eV": 0.87}}}, "doubts": ["Some of these results are doubtful; see the notes after them."], "notes_on_the_results": {"doubts": ["In cell 2 the guest leaves the film damaged, so a lower way probably exists, which may be a collective one."]}, "run_times": ["further relaxations at one charge, in r²SCAN at the searches' cutoff, in our DFT code, 2 runs (103 atoms): 122 to 141 s each on one H100.", "a stretch of the search for hops, in r²SCAN at the searches' cutoff, in our DFT code, 4 runs (103 atoms): 391 to 3,057 s each on one H100.", "searches for saddles and their ends with a learned potential, and not DFT, 4 runs (103 atoms): 854 to 1,111 s each on one shared H100.", "saddles from proposed paths, in r²SCAN at the searches' cutoff, in our DFT code, 2 runs (103 atoms): 177 to 236 s each on one H100.", "single points in r²SCAN, with the search for lower states, in our DFT code, 7 runs (102 to 103 atoms): 211 to 1,498 s each on 8 vCPUs (AMD EPYC, AMD EPYC 9755, Intel Xeon).", "single points in r²SCAN, then r²SCAN+rVV10, then PBEsol, with the search for lower states, in our DFT code, 5 runs (103 atoms): 312 to 3,013 s each on 8 vCPUs (AMD EPYC, Intel Xeon).", "single points in HSE06, then DD-PBE0, with the search for lower states, in our DFT code, 5 runs (103 atoms): 41 to 107 s each on one H100.", "relaxations of the film with the guest taken out, in r²SCAN at the searches' cutoff, in our DFT code, 2 runs (102 atoms): 830 to 1,802 s each on 4 vCPUs (Intel Xeon).", "bands that could complete a lower chain, in r²SCAN at the searches' cutoff, in our DFT code (103 atoms): 99 s on one H100."]}